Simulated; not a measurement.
{"material": "amorphous Ga₃₉Sn₃₄Zn₂₇ oxide", "nominal_atomic_percent": {"Ga": 15.38, "O": 60.55, "Sn": 13.41, "Zn": 10.65}, "how_its_cells_were_made": "The learned potential PET-MAD-S 1.6 cooled 6 melts of about 104 atoms (starting temperature 3300 to 3700 K) at 73 to 80 K/ps, with its pressure corrected to DFT's, to 45% of their starting temperature, and then to 300 K in a few ps. VASP, in r²SCAN+rVV10 without spin, then relaxed each glass's atoms and volume at 0 K. Springs kept the hot anions from pairing. So fast a quench leaves more disorder than a real glass has, and the composition may really crystallise or unmix.", "cell": "Number 4 of 6. One cell's values scatter about the glass's.", "atoms_in_the_cell": {"Ga": 16, "O": 63, "Sn": 14, "Zn": 11}, "structure": {"method": "A learned potential's quench, last relaxed in r²SCAN+rVV10 by our DFT code.", "cubic_cell_side_angstrom": 10.857, "positions_angstrom": {"Ga": [[6.5, 4.7, 10.64], [4.82, 0.89, 3.78], [1.71, 9.16, 7.28], [5.7, 6.82, 4.34], [8.8, 6.73, 4.31], [5.3, 3.06, 7.64], [7.97, 2.62, 0.79], [9.45, 3.87, 5.88], [10.03, 4.77, 2.62], [0.15, 6.48, 6.72], [2.53, 7.86, 10.21], [2.98, 1.24, 6.23], [1.41, 10.51, 0.57], [8.45, 3.09, 8.43], [1.79, 2.35, 2.59], [6.84, 5.69, 6.9]], "O": [[3.5, 3.2, 8.76], [5.39, 5.21, 3.52], [9.95, 7.14, 0.08], [9.74, 1.4, 9.46], [0.53, 8.67, 3.9], [7.72, 0.76, 2.88], [10.45, 4.28, 0.74], [2.89, 3.16, 5.86], [5.86, 8.11, 3.01], [2.9, 5.77, 4.81], [3.05, 0.8, 4.43], [8.86, 9.48, 9.2], [1.9, 6.09, 10.58], [4.39, 0.62, 10.07], [5.7, 4.72, 8.94], [5.1, 8.69, 0.32], [2.54, 5.44, 7.82], [3.23, 6.87, 2.26], [1.52, 8.84, 9.08], [5.78, 10.43, 4.66], [4.84, 7.54, 5.81], [7.63, 9.46, 1.06], [8.44, 2.54, 4.95], [9.68, 1.53, 1.14], [8.79, 6.28, 2.51], [6.91, 7.29, 7.9], [3.05, 3.65, 2.96], [8.31, 10.29, 6.27], [1.54, 1.62, 7.35], [0.17, 2.95, 3.2], [6.29, 3.4, 1.05], [1.81, 0.59, 2.12], [0.55, 3.84, 9.19], [4.23, 4.94, 0.39], [10.61, 6.7, 8.47], [10.5, 0.28, 4.22], [1.98, 3.13, 0.76], [9.66, 2.44, 7.17], [5.38, 2.58, 4.04], [4.67, 1.43, 6.97], [6.94, 2.19, 7.85], [3.13, 8.94, 3.83], [5.32, 4.53, 6.41], [8.22, 3.8, 10.13], [8.31, 4.64, 7.25], [5.08, 10.66, 2.12], [9.74, 7.49, 5.82], [6.88, 6.5, 10.85], [7.33, 1.03, 10.76], [1.65, 7.58, 6.27], [3.26, 10.1, 6.89], [6.09, 9.67, 9.0], [0.94, 5.74, 2.62], [7.23, 6.39, 5.22], [9.67, 5.06, 4.47], [0.3, 4.67, 6.45], [8.52, 8.69, 3.9], [4.02, 7.2, 9.23], [8.49, 3.43, 2.44], [0.18, 10.02, 6.83], [10.63, 9.75, 0.44], [1.47, 1.01, 10.19], [2.55, 9.05, 0.77]], "Sn": [[7.07, 9.79, 3.15], [9.39, 1.74, 3.36], [1.68, 3.62, 7.44], [2.59, 5.07, 1.55], [9.89, 9.47, 5.22], [0.16, 2.49, 10.69], [10.75, 5.59, 10.11], [4.12, 4.11, 4.63], [4.12, 8.68, 2.08], [5.95, 7.71, 9.59], [5.86, 10.58, 0.15], [1.85, 7.17, 3.84], [9.02, 10.74, 10.75], [3.72, 5.14, 9.37]], "Zn": [[1.55, 10.39, 3.74], [10.42, 8.44, 9.54], [6.63, 3.78, 3.0], [7.85, 1.3, 6.3], [10.63, 0.85, 7.74], [7.72, 9.16, 7.68], [8.34, 7.44, 1.08], [4.66, 10.83, 8.23], [3.15, 2.03, 10.31], [3.39, 6.56, 6.53], [4.36, 9.34, 5.42]]}}, "density": {"method": "The volume that VASP's r²SCAN+rVV10 gave after the learned potential's quench.", "known_error": "It was 4% from the measured density (root mean square) in 45 oxide glasses and dense films.", "g_per_cm3": 5.84}, "thermal_conductivity": {"method": "Calculated by the harmonic theory of Allen and Feldman, in r²SCAN+rVV10 without spin, by our plane-wave PAW DFT code. That relaxed the cell's atoms again at its volume, to 0.003 eV/Å, and found its force constants by perturbation theory, at 500 eV and Γ. They were interpolated to 4×4×4 wavevectors, with the long-ranged forces of the Born charges. A mode's diffusivity sums its couplings to the others by the heat flux, and we gave that sum's delta function a Gaussian's standard deviation of 1 meV, which is four spacings of the lower half of the modes. The modes have Bose–Einstein statistics, and the structure is frozen at every temperature. Anharmonicity, the long free paths of sound waves, any electrons' heat and a film's interfaces are left out.", "known_error": "It usually reads low, and it failed its check on films. For about 55 bulk oxide glasses at room temperature, it gave a median 0.8 of the measured value, and 0.65 to 1.1 for eight in ten. About a quarter of those were measured as diffusivities, which we multiplied by our own heat capacities. For 19 oxide and nitride films the median was 0.8 too, but that range was 0.5 to 1.6, and it predicted the changes between one laboratory's films no better than assuming none. In–Zn and In–Ga–Zn oxides read 0.45 to 0.75, and no oxide of Hf or Zr could be checked. Other temperatures are nearly unchecked, and the cold values can be much lower still, as Si₃N₄'s was at 100 K.", "at_300_k_w_per_m_k": 0.809, "along_x_y_and_z_at_300_k_w_per_m_k": [0.756, 0.898, 0.772], "by_temperature_w_per_m_k": {"100 K": 0.45, "150 K": 0.594, "200 K": 0.692, "250 K": 0.76, "300 K": 0.809, "400 K": 0.869, "500 K": 0.902, "600 K": 0.922}}, "dielectric_response": {"method": "Perturbation theory in r²SCAN+rVV10 by our DFT code, on a shifted 2×2×2 mesh, with the ions' part from the harmonic modes at Γ. One soft mode can dominate that part in a cell.", "known_error": "These weren't themselves checked against measurements. In 356 oxide cells both constants were a median 2% above those of a method in VASP, whose static constant erred by about 25% against measured oxides. That one was 1.6 to 1.8 times too high for five of nine films with much La or Zr, and only 0.4 to 0.6 of the four highest measured constants, those of Nb₂O₅, SrTa₂O₆, LaLuO₃ and a bismuth borate.", "electronic_dielectric_constant": 3.95, "static_dielectric_constant": 12.8, "mean_born_charges_e": {"Ga": 3.0, "O": -2.02, "Sn": 3.96, "Zn": 2.16}}, "run_times": ["r²SCAN+rVV10 relaxation, perturbation theory with a field and Allen–Feldman sums in our DFT code (104 atoms): 632 s on 16 vCPUs (AMD EPYC)."]}